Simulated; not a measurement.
{"series": "The hops that limit the travel of guests with a vacancy of Ga in zinc-blende GaP, at the charge -4", "what_changes": "the guest", "about": "These values are gathered from the members' own records, and the series may have further members that aren't given here. A pair of members is compared in the methods that have both. The methods disagree on it if two put it in opposite orders, each by more than any stated margin, and it's otherwise too close to tell if one is within that margin. Signs are counted likewise. A percentage is null where the mean size is within the margin. Agreement between methods doesn't show that they're right.", "quantities": [{"quantity": "the migration volume, in Å³", "methods_and_checks": ["Plane-wave PAW DFT, from supercells' stresses, with each method on its own lattice. This kind missed its check against measurements. The main methods missed five measured migration volumes, all small, by 93% of their mean size on average. Only one was in a host with a gap, germanium, where r²SCAN has the right sign but over twice the size. No saddle's anisotropy was checked. A migration volume can depend on the supercell's size, mostly in oxides and Ge. In r²SCAN a larger supercell changed 13 of 77 migration volumes by over 10% and 0.5 Å³, with a median of 19% among those. Ten of them were among the 32 in oxides, and two among the five in Ge."], "members": [{"member": "Be on a site of Ga paired with a vacancy of Ga", "note": "The atom that moves most is Be. The guest and the vacancy have formal charges of one sign, so the pair may not stay together.", "r²SCAN": 2.0, "HSE06": 1.9, "PBEsol": -0.5}, {"member": "Zn on a site of Ga paired with a vacancy of Ga", "note": "The atom that moves most is Ga. The guest and the vacancy have formal charges of one sign, so the pair may not stay together. In the search this pair lay above its separated parts at every Fermi level, so it isn't bound, and would last only while they can't move.", "r²SCAN": 0.5, "HSE06": 0.3, "PBEsol": 0.9}], "agreement": {"margin": 0.7, "all methods": {"on_each_member's_sign": {"agree": 0, "disagree": 0, "too_close_to_tell": 2}, "on_each_pair's_order": {"agree": 0, "disagree": 1}}, "HSE06 against r²SCAN": {"on_each_member's_sign": {"agree": 1, "disagree": 0, "too_close_to_tell": 1}, "on_each_pair's_order": {"agree": 1, "disagree": 0}, "mean_difference": -0.15, "mean_absolute_difference_as_percent_of_the_mean_size": 12.0, "mean_absolute_difference_in_changes_between_members_as_percent_of_their_mean_size": 6.7}, "PBEsol against r²SCAN": {"on_each_member's_sign": {"agree": 0, "disagree": 0, "too_close_to_tell": 2}, "on_each_pair's_order": {"agree": 0, "disagree": 1}, "mean_difference": -1.05, "mean_absolute_difference_as_percent_of_the_mean_size": 116.0, "mean_absolute_difference_in_changes_between_members_as_percent_of_their_mean_size": 193.3}}}]}